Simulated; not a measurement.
{"formula": "W5As4", "space_group": "I4/m", "property": "Bader charges", "method": {"name": "r²SCAN, with Bader's analysis of the density", "program": "our DFT code", "known_error": "In our tests on over 100 crystals, our DFT code's and VASP's mean charges of an element differed by 0.01 e in the median, and by about 0.3 e at most, in perchlorates, where our DFT code's match a calculation with all the electrons."}, "notes": ["Sites are numbered by element in the order of the structure's list, and are given only where an element's atoms differ by 0.05 e or more.", "A Bader charge is not an oxidation state: in a salt it's usually smaller, and in an alloy it also counts how the atoms share the space.", "Our own script averages the atoms' charges, and gives any maximum of the density on a bond between two like atoms of a non-metal or metalloid to those atoms.", "Electrons between the atoms, as in an electride, count as an atom's unless the density has a maximum there.", "The values leave out spin–orbit coupling."], "structure": {"cell": {"a": 9.616, "c": 3.297}, "sites": [["W", "2a", 0, 0, 0], ["W", "8h", 0.2986, 0.3797, 0], ["As", "8h", 0.0564, 0.2879, 0]], "relaxed_in": "r²SCAN", "starting_structure": "a calculated one from the Alexandria database"}, "values": {"mean_charges_e": {"W": 0.53, "As": -0.67}, "charges_of_unlike_sites_e": {"W1": 0.3, "W2": 0.59}, "mean_basin_volumes_Å3": {"W": 15.2, "As": 19.1}}, "ground_state": {"method": "r²SCAN", "program": "our DFT code", "energy_above_hull_meV_per_atom": 30, "magnetic_order": "none"}, "run_times": {"this_property": ["Our DFT code, r²SCAN single point with Bader charges (9 atoms, 625 k-points): 40 s on 4 vCPUs (AMD EPYC)."]}}